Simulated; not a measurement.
{"formula": "RbTl4Cl5", "space_group": "Immm", "property": "spin–orbit splittings at the band edges", "method": {"name": "r²SCAN with spin–orbit coupling", "program": "dft", "known_error": "In our tests on 11 semiconductors with no atom heavier than tellurium, r²SCAN's split-off energies were typically 5% under the measured ones (in Carrier and Wei, arXiv:cond-mat/0403409), while its gaps are usually too narrow, and its spin splittings have had only one test against measurement (Sakano et al., arXiv:1205.3005)."}, "notes": ["The bands, and so the gap, were made self-consistent with spin–orbit coupling, with no atom moved.", "The crystal has an inversion, which with time reversal keeps every level twofold, so no band's spins are split.", "Coordinates of k are in the reciprocal axes of the conventional cell.", "The remaining notes are on the crystal's structure and ground state.", "Without spin–orbit coupling, the gap in r²SCAN+rVV10 of a halide of Tl or Pb is typically about 10% too narrow.", "With spin–orbit coupling a gap in r²SCAN+rVV10 is usually too narrow, so it needn't be nearer the real one than the gap without."], "values": {"r²SCAN_gap_without_the_coupling_eV": 3.01, "r²SCAN_gap_with_the_coupling_eV": 2.76, "valence_top_at": "zone-boundary point k = (0.5, 0.5, 0.5)", "conduction_bottom_at": "near k = (0, 0.5, 0)", "valence_spin_splitting_meV": 0, "valence_spin_splitting_coefficient_α_eV_Å": 0, "conduction_spin_splitting_meV": 0, "conduction_spin_splitting_coefficient_α_eV_Å": 0}, "structure": {"cell": {"a": 4.528, "b": 6.393, "c": 22.6}, "sites": [["Rb", "2a", 0, 0, 0], ["Tl", "4i", 0, 0, 0.2016], ["Tl", "4i", 0, 0, 0.3995], ["Cl", "2d", 0.5, 0, 0.5], ["Cl", "4j", 0.5, 0, 0.1026], ["Cl", "4j", 0.5, 0, 0.3013]], "relaxed_in": "r²SCAN+rVV10", "starting_structure": "a calculated one from the Alexandria database"}, "ground_state": {"method": "r²SCAN+rVV10", "program": "dft", "energy_above_hull_meV_per_atom": 32, "magnetic_order": "none"}, "notes_on_the_results": {"notes": ["Without the coupling, neither edge is a threefold level that lies clear of the other bands, so no split-off energy is given."]}, "run_times": {"this_property": ["r²SCAN single point, 2 runs (10 atoms): 6 s (25 k-points) and 20 s (120 k-points) on 4 vCPUs (Intel Xeon).", "r²SCAN single point with band energies, 3 runs (10 atoms, 25 k-points): from 11 s (bands at 52 k-points) to 27 s (bands at 29 k-points) on 4 vCPUs, summing to 59 s.", "r²SCAN+SOC single point with band energies (10 atoms, 25 k-points, with a search for the band edges over many further k-points): 7 s on 16 vCPUs (AMD EPYC).", "Together these used 7.5 vCPU-minutes."]}}